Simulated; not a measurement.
{"formula": "CaCuP2O7", "space_group": "P2_1/c", "property": "band gap and magnetic moments under pressure", "method": {"name": "r²SCAN, from cells of slightly less and more volume with the shape and atoms relaxed, at 0 K", "program": "dft", "known_error": "In our tests of r²SCAN on nine mostly stiff crystals without moments, the gap's dE/d ln V was on average 1.0 eV from the measured one and its dE/dP 7 meV per GPa, though a soft crystal's error per GPa can be many times that, and those tests say nothing of a magnet's slopes."}, "notes": ["The remaining notes are on the crystal's structure and ground state.", "r²SCAN can choose the wrong magnetic order, or give one to a crystal that really has none."], "caution": "Some of these results are doubtful; see the notes after them.", "structure": {"cell": {"a": 5.233, "b": 8.035, "c": 13.256, "beta": 111.72}, "sites": [["Ca", "4e", 0.0126, 0.1786, 0.2242], ["Cu", "4e", 0.3163, 0.64, 0.6109], ["P", "4e", 0.3265, 0.2011, 0.0148], ["P", "4e", 0.4108, 0.0277, 0.6643], ["O", "4e", 0.1158, 0.1851, 0.9018], ["O", "4e", 0.1782, 0.0434, 0.7054], ["O", "4e", 0.2517, 0.1021, 0.0995], ["O", "4e", 0.3108, 0.1059, 0.5455], ["O", "4e", 0.3303, 0.6229, 0.7657], ["O", "4e", 0.3738, 0.6653, 0.4716], ["O", "4e", 0.498, 0.6496, 0.1547]], "relaxed_in": "r²SCAN", "starting_structure": "a measured one from the Crystallography Open Database"}, "values": {"gap_slope_with_pressure_meV_per_GPa": -0.8, "gap_slope_with_log_volume_eV": 0.06, "least_direct_gap_slope_with_log_volume_eV": -0.07, "log_moment_slope_with_log_volume": 0.01, "hydrostatic_bulk_modulus_GPa": 72.2}, "ground_state": {"method": "r²SCAN", "program": "dft", "energy_above_hull_meV_per_atom": 0, "band_gap_eV": 1.57, "magnetic_order": "antiferromagnetic"}, "notes_on_the_results": {"notes": ["With 2% less and more volume (steps of 0.02 in ln V), and the shape and atoms relaxed, in the same magnetic order, the pressure changes by +1.54 and −1.35 GPa, which is a bulk modulus of 72.2 GPa. Each 1% of volume changes a by 0.32%, b by 0.24% and c by 0.32%, and the angles too.", "The r²SCAN gap changes by +1 meV when squeezed and by +3 meV when stretched, so dE/d ln V is 0.06 eV and dE/dP is −0.8 meV per GPa. The two sides differ, so that slope is rough.", "The least direct gap changes by +4 meV when squeezed and by +1 meV when stretched, so its dE/d ln V is −0.07 eV and its dE/dP is 1.0 meV per GPa. The two sides differ, so that slope is rough.", "The integral of the spin density's size, which is 0.10 μB per atom, changes by −0.01% when squeezed and by +0.02% when stretched, so d ln m/d ln V is 0.01.", "A slope of under 1 eV in the volume is within the method's error, so even its sign is unsure.", "The remaining notes are on the crystal's structure and ground state.", "Learned potentials relaxed some other structures of this formula and put them higher, and DFT didn't calculate them, so one may still be lower.", "Without a U, the gap in r²SCAN of a compound with moments on an open d shell can be several times too narrow."]}, "run_times": {"this_property": ["r²SCAN relaxation in a fixed cell, 7 runs (44 atoms, 72 k-points, spin-polarised): from 1.9 min (4 steps) to 3.9 min (7 steps) on 16 vCPUs (AMD EPYC), summing to 18 min.", "r²SCAN single point with band energies, 3 runs (44 atoms, 72 k-points, spin-polarised): from 72 s (bands at 45 k-points) to 93 s (bands at 46 k-points) on 16 vCPUs (AMD EPYC), summing to 4.1 min.", "Together these used 5.9 vCPU-hours."]}}